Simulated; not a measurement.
{"formula": "Ta2Ni2Ru", "space_group": "P4/mbm", "property": "Mössbauer parameters", "of": {"nucleus": "99Ru"}, "method": {"name": "r²SCAN", "program": "dft", "known_error": "In our tests its isomer shifts missed 11 measured ones by 0.06 mm/s on average, of a range of 1.9."}, "notes": ["The parameters are for atoms at rest. Velocities are for the γ ray of 89.4 keV. The coupling is eQVzz, for the excited level's tabulated quadrupole moment Q of +231 mb (Stone, IAEA, INDC(NDS)-0833, 2021).", "The isomer shift is against Ru metal, from the density at the nucleus by a straight line that is fitted to the measured shifts of 11 sites. Four of those are complex ions, which we calculated in salts of our own choice. We haven't compared this nucleus's calculated couplings with measured ones.", "Spin–orbit coupling is left out, which can move the gradients at and beside Ta. In our tests it moved some heavy elements' by next to nothing, and Bi's in Bi₂Se₃ by over half."], "values": {"sites": {"Ru": {"isomer_shift_mm_per_s": -0.15, "quadrupole_coupling_mm_per_s": 0.38, "Vzz_1e21_V_per_m2": 4.95, "asymmetry": 0, "Vzz_axis": "along c"}}}, "structure": {"cell": {"a": 6.716, "c": 3.101}, "sites": [["Ta", "4g", 0.1807, 0.6807, 0], ["Ni", "4h", 0.3779, 0.8779, 0.5], ["Ru", "2b", 0, 0, 0.5]], "relaxed_in": "r²SCAN", "starting_structure": "a calculated one from the Alexandria database"}, "ground_state": {"method": "r²SCAN", "program": "dft", "energy_above_hull_meV_per_atom": 83, "magnetic_order": "none"}, "notes_on_the_results": {"notes": ["By Löwdin's projections, Ru's d orbitals hold 7.37 electrons, and dxy + dx²−y² − (dxz + dyz)/2 − dz² is 0.00, with z along the axis of Vzz. These counts move charge from anions to cations, so they compare only between sites with like neighbours, and to about 0.03 electron. A positive imbalance makes Vzz more positive, but uneven p orbitals, which aren't counted, often outweigh it."]}, "run_times": {"this_property": ["r²SCAN single point with electric field gradients (10 atoms, 2,754 k-points): 29 s on 16 vCPUs (Intel Xeon).", "r²SCAN single point with electric field gradients (10 atoms, 1,280 k-points): 65 s on 4 vCPUs (Intel Xeon).", "r²SCAN single point (10 atoms, 648 k-points): 43 s on 4 vCPUs (Intel Xeon).", "Together these used 15 vCPU-minutes."]}}